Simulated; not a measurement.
{"formula": "Dy2O3", "space_group": "Ia-3", "property": "a dopant's or impurity's charge states, levels and formation energy", "of": {"defect": "Rh on Dy's site", "site": ["Dy", "8a", 0, 0, 0]}, "series": ["Guests on Dy's site in Dy2O3 (Ia-3)", "Rh on Dy's site in different crystals"], "results": {"r²SCAN": {"method": {"name": "r²SCAN supercell at one k-point, searched from several starting structures in PBEsol, corrected for its size, and set against HSE06's band edges, with the energies of the states that are stable or nearly so from a larger supercell of 160 atoms", "program": "VASP 6.6.1 for the supercells and the alignment of the band edges, and our DFT code for the host's permittivities, gap in HSE06 and competing phases, with our own scripts for the search, the relaxations and the size correction", "known_error": "As it's run here, against 33 measured levels of 4d and 5d metals on a site (21 in Si or Ge), this method was 0.18 eV off on average, or 14% of the gap (35% at worst), and mostly too high, where guessing mid-gap is 26% off. Any that it didn't find in the gap (5) count as at its edge. That passed our mark. The tests of the method as it's run here weren't blind: the calculation, and our rules for which values count, were refined after results on those cases had been seen, though nothing was fitted to them. Formation energies were checked only for 8 interstitial 3d metals in Si, and were 0.43 eV (16%) from measured ones on average, and mostly too low.", "formation_energies": "They are VASP's, all lowered by 0.22 eV, which is our DFT code's difference from it on single points at a charge of 0, each with its own elements. That is because VASP's PAW files here are lighter. For these runs in our DFT code, VASP's structures were stretched evenly by 0.67% in length, to its own lattice for this crystal. At a charge of −4 the shifted energy still lies about 0.22 eV above our DFT code's."}, "values": {"host_band_gap_in_HSE06_eV": 5.45, "stable_charges": [3, 2, 1, 0, -1, -2, -3, -4], "further_charges_may_be_stable": true, "transition_levels": [{"charges": "+3/+2", "above_valence_band_eV": 0.54, "below_conduction_band_eV": 4.91}, {"charges": "+2/+1", "above_valence_band_eV": 1.26, "below_conduction_band_eV": 4.2}, {"charges": "+1/0", "above_valence_band_eV": 1.97, "below_conduction_band_eV": 3.48}, {"charges": "0/-1", "above_valence_band_eV": 3.85, "below_conduction_band_eV": 1.6}, {"charges": "-1/-2", "above_valence_band_eV": 4.11, "below_conduction_band_eV": 1.34}, {"charges": "-2/-3", "above_valence_band_eV": 5.04, "below_conduction_band_eV": 0.42}, {"charges": "-3/-4", "above_valence_band_eV": 5.23, "below_conduction_band_eV": 0.22}], "formation_energy_with_fermi_level_at_valence_band_top_eV": {"+3": -2.44, "+2": -1.9, "+1": -0.64, "0": 1.33, "-1": 5.18, "-2": 9.29, "-3": 14.33, "-4": 19.56}, "formation_energy_with_fermi_level_in_mid_gap_eV": 1.33, "growth_for_these_energies": {"favours_the_defect": "most", "chemical_potentials_from_elements_at_0_K_eV": {"Rh": 0.0, "Dy": -6.89}, "in_equilibrium_with": ["solid DyRhO₃ from the Materials Project"]}, "unpaired_electrons_outside_4f_shells": {"+3": 3, "+2": 2, "+1": 1, "0": 0, "-1": 1, "-2": 2, "-3": 1, "-4": 0}, "capture_of_a_carrier": {"charge_before": 1, "captures": "electron", "zero_phonon_line_eV": 3.48, "relaxation_energy_eV": 0.76, "mean_phonon_energy_meV": 66, "huang_rhys_factor": 11.5, "classical_barrier_to_nonradiative_capture_eV": 2.45, "emission_peak_if_radiative_eV": 2.73, "emission_width_at_300_K_eV": 0.57}}, "bader_charges": {"method": "Bader's partition of r²SCAN's density in our DFT code, on VASP's structures and spins, in units of e. They are usually much smaller than formal charges. For these runs in our DFT code, VASP's structures were stretched evenly by 0.67% in length, to its own lattice for this crystal.", "by_the_cell's_charge": {"+3": {"guest": 1.95, "atom_that_it_replaces": 2.17, "nearest_neighbours": [{"element": "O", "count": 6, "mean_charge": -1.13, "in_the_perfect_crystal": -1.44}]}, "+2": {"guest": 1.82, "atom_that_it_replaces": 2.17, "nearest_neighbours": [{"element": "O", "count": 6, "mean_charge": -1.19, "in_the_perfect_crystal": -1.44}]}, "+1": {"guest": 1.61, "atom_that_it_replaces": 2.17, "nearest_neighbours": [{"element": "O", "count": 6, "mean_charge": -1.25, "in_the_perfect_crystal": -1.44}]}, "0": {"guest": 1.32, "atom_that_it_replaces": 2.17, "nearest_neighbours": [{"element": "O", "count": 6, "mean_charge": -1.31, "in_the_perfect_crystal": -1.44}]}, "−1": {"guest": 0.98, "atom_that_it_replaces": 2.17, "nearest_neighbours": [{"element": "O", "count": 6, "mean_charge": -1.36, "in_the_perfect_crystal": -1.44}]}, "−2": {"guest": 0.6, "atom_that_it_replaces": 2.17, "nearest_neighbours": [{"element": "O", "count": 6, "mean_charge": -1.4, "in_the_perfect_crystal": -1.44}]}, "−3": {"guest": -0.01, "atom_that_it_replaces": 2.17, "nearest_neighbours": [{"element": "O", "count": 2, "mean_charge": -1.34, "in_the_perfect_crystal": -1.44}]}, "−4": {"guest": -0.46, "atom_that_it_replaces": 2.17, "nearest_neighbours": [{"element": "O", "count": 2, "mean_charge": -1.35, "in_the_perfect_crystal": -1.44}]}}}, "second_code": {"method": "Our DFT code repeated the stable states in r²SCAN as single points on VASP's structures and spins, with its own PAW files and its own energies of the elements. It then searched each for a lower electronic state, with the spin free and the atoms held. The structures, the band edges, any change in a larger supercell and any hydrogen-like estimate are taken from the first calculation, so those aren't checked. For these runs in our DFT code, VASP's structures were stretched evenly by 0.67% in length, to its own lattice for this crystal.", "levels_above_valence_band": {"(+3/+2)": {"VASP_eV": 0.54, "dft_eV": 0.59, "difference_as_percent_of_the_gap": 0.9}, "(+2/+1)": {"VASP_eV": 1.26, "dft_eV": 1.29, "difference_as_percent_of_the_gap": 0.6}, "(+1/0)": {"VASP_eV": 1.97, "dft_eV": 2.0, "difference_as_percent_of_the_gap": 0.7}, "(0/−1)": {"VASP_eV": 3.85, "dft_eV": 3.82, "difference_as_percent_of_the_gap": -0.6}, "(−1/−2)": {"VASP_eV": 4.11, "dft_eV": 4.06, "difference_as_percent_of_the_gap": -1.0}, "(−2/−3)": {"VASP_eV": 5.04, "dft_eV": 4.97, "difference_as_percent_of_the_gap": -1.3}, "(−3/−4)": {"VASP_eV": 5.23, "dft_eV": 5.16, "difference_as_percent_of_the_gap": -1.2}}, "formation_energy_from_the_elements_in_mid_gap": {"VASP_eV": 8.43, "dft_eV": 8.21, "difference_as_percent": -2.6}, "search_by_charge": {"+3": "It found no state more than 0.05 eV lower.", "+2": "It found no state more than 0.05 eV lower.", "+1": "It found no state more than 0.05 eV lower.", "0": "It found no state more than 0.05 eV lower.", "−1": "It found no state more than 0.05 eV lower.", "−2": "It found no state more than 0.05 eV lower.", "−3": "It found no state more than 0.05 eV lower.", "−4": "It found no state more than 0.05 eV lower."}}, "g0w0": {"method": "Our DFT code ran G₀W₀ from r²SCAN, without spin–orbit coupling, on the host's own cell, with a k-mesh of 2×2×2, and on the defect's closed shells, with the supercell's 80 sites and one k-point. A closed shell's quasiparticle gives the level with the atoms held, and our own code corrects that for the cell's size, taking its charge as a point. VASP's energy of the relaxation that follows is added where an electron leaves, and subtracted where one arrives. A level that takes several electrons at once is the mean of its steps. These levels weren't converged in the cell's size or checked against measurements, and a d or f level can depend strongly on the functional from which G₀W₀ starts.", "host's_gap_eV": 5.9, "levels": {"(+1/0)": {"r²SCAN's_level_as_percent_of_HSE06's_gap": 36, "as_percent_of_its_gap": 35, "steps": [{"from_charge": 0, "to_charge": 1, "G₀W₀'s_level_with_the_atoms_held_eV": 1.33, "r²SCAN's_relaxation_energy_eV": 0.7, "change_in_a_larger_supercell_eV": 0.01}]}, "(0/−1)": {"r²SCAN's_level_as_percent_of_HSE06's_gap": 71, "G₀W₀'s_level_above_its_valence_band_eV": 3.96, "as_percent_of_its_gap": 67, "steps": [{"from_charge": 0, "to_charge": -1, "G₀W₀'s_level_with_the_atoms_held_eV": 5.43, "r²SCAN's_relaxation_energy_eV": 1.47}]}, "(−3/−4)": {"r²SCAN's_level_as_percent_of_HSE06's_gap": 96, "G₀W₀'s_level_above_its_valence_band_eV": 5.53, "as_percent_of_its_gap": 94, "steps": [{"from_charge": -4, "to_charge": -3, "G₀W₀'s_level_with_the_atoms_held_eV": 4.66}]}}}}, "HSE06": {"method": {"name": "HSE06 supercell at one k-point, with the atoms relaxed from where r²SCAN left them after a search in PBEsol, and corrected for its size, with r²SCAN's changes of energy in a larger supercell of 160 atoms", "program": "Our DFT code, after the semilocal runs in VASP 6.6.1, with our own scripts for the search, the relaxations and the size correction", "known_error": "As it's run here, against 33 measured levels of 4d and 5d metals on a site (21 in Si or Ge), this method was 0.12 eV off on average, or 10% of the gap (32% at worst), and mostly too high, where guessing mid-gap is 26% off. Any that it didn't find in the gap (6) count as at its edge. That passed our mark. The tests of the method as it's run here weren't blind: the calculation, and our rules for which values count, were refined after results on those cases had been seen, though nothing was fitted to them."}, "values": {"host_band_gap_eV": 5.46, "stable_charges": [2, 1, 0, -1, -2, -3, -4], "transition_levels": [{"charges": "+2/+1", "above_valence_band_eV": 0.9, "below_conduction_band_eV": 4.57}, {"charges": "+1/0", "above_valence_band_eV": 1.78, "below_conduction_band_eV": 3.68}, {"charges": "0/-1", "above_valence_band_eV": 3.88, "below_conduction_band_eV": 1.58}, {"charges": "-1/-2", "above_valence_band_eV": 4.23, "below_conduction_band_eV": 1.24}, {"charges": "-2/-3", "above_valence_band_eV": 5.26, "below_conduction_band_eV": 0.21}, {"charges": "-3/-4", "above_valence_band_eV": 5.39, "below_conduction_band_eV": 0.07}], "capture_of_a_carrier": {"charge_before": 1, "captures": "electron", "zero_phonon_line_eV": 3.68, "relaxation_energy_eV": 0.81, "mean_phonon_energy_meV": 69, "huang_rhys_factor": 11.8, "classical_barrier_to_nonradiative_capture_eV": 2.52, "emission_peak_if_radiative_eV": 2.86, "emission_width_at_300_K_eV": 0.6}}}, "DD-RSH-CAM": {"method": {"name": "DD-RSH-CAM supercell at one k-point, with the atoms relaxed from where r²SCAN left them after a search in PBEsol, and corrected for its size, with r²SCAN's changes of energy in a larger supercell of 160 atoms", "program": "Our DFT code, after the semilocal runs in VASP 6.6.1, with our own scripts for the search, the relaxations and the size correction", "known_error": "As it's run here, against 31 measured levels of 4d and 5d metals on a site (21 in Si or Ge), this method was 0.17 eV off on average, or 13% of the gap (32% at worst), and mostly too high, where guessing mid-gap is 25% off. Any that it didn't find in the gap (6) count as at its edge. That passed our mark. It gave no value for 2 more. The tests of the method as it's run here weren't blind: the calculation, and our rules for which values count, were refined after results on those cases had been seen, though nothing was fitted to them."}, "values": {"host_band_gap_eV": 6.73, "stable_charges": null, "transition_levels": [{"charges": "+2/+1", "above_valence_band_eV": 1.46, "below_conduction_band_eV": 5.26}, {"charges": "+1/0", "above_valence_band_eV": 2.52, "below_conduction_band_eV": 4.21}, {"charges": "0/-1", "above_valence_band_eV": 4.64, "below_conduction_band_eV": 2.09}, {"charges": "-1/-2", "above_valence_band_eV": 4.99, "below_conduction_band_eV": 1.74}, {"charges": "-2/-4", "above_valence_band_eV": 6.67, "below_conduction_band_eV": 0.06}], "capture_of_a_carrier": {"charge_before": 1, "captures": "electron", "zero_phonon_line_eV": 4.21, "relaxation_energy_eV": 0.95, "mean_phonon_energy_meV": 72, "huang_rhys_factor": 13.2, "classical_barrier_to_nonradiative_capture_eV": 2.78, "emission_peak_if_radiative_eV": 3.26, "emission_width_at_300_K_eV": 0.66}}}}, "formation_energy_from_the_elements_in_mid_gap": {"about": "The guest comes from its element at 0 K, and any atom that it replaces returns to its own, so no compound limits their chemical potentials. The Fermi level is in the middle of HSE06's gap, and each method has its own lowest charge there. The elements have r²SCAN's structures and magnetic orders in each method, but for weak moments and moves worth under 0.05 eV, and any change that r²SCAN found in a larger supercell is added in each. Unless it's noted otherwise, the r²SCAN and rev-vdW-DF2 values are VASP's, shifted by our DFT code's difference from it on single points in r²SCAN. The HSE06 value comes from the same code and supercells as its levels, with no dispersion forces. The rev-vdW-DF2 value comes from single points in VASP on r²SCAN's structures and spins, at each charge within 0.5 eV of the lowest in r²SCAN. HSE06's and rev-vdW-DF2's formation energies haven't been checked against measurements. The shift of VASP's values is 0.22 eV downwards. The 4f electrons of Dy are held in the core, in the metal too, which may move all these values alike by some tenths of an eV.", "r²SCAN": {"program": "VASP, shifted towards our DFT code", "charge": 0, "energy_eV": 8.21}, "HSE06": {"no_value": "It isn't settled in this method."}, "rev-vdW-DF2": {"program": "VASP, shifted towards our DFT code", "charge": 0, "energy_eV": 8.06}, "agreement": {"on_the_sign": "they agree", "spread_eV": 0.15, "spread_as_percent_of_the_mean_size": 2}}, "explaining_quantities": {"about": "These are for the first supercell, and the charges that came out stable, except those whose energy is only an estimate. Each functional relaxes from the last one's structure, and stops once it's predicted to gain under 8 meV more (16 in r²SCAN, after its first step), so distances may be a few hundredths of an Å off its own minimum, or still the last one's. One k-point can split bonds that should be equal, by as much as 6% for a soft centre in a narrow gap, and so a splitting of that size doesn't show a real distortion. A guest's move off its site may be false too. Orbitals are Kohn–Sham ones at the supercell's one k-point, which misses the band edges, and count from that functional's own valence-band top with no correction for the cell's charge, so they aren't transition levels. The nearest atoms needn't all be bonded.", "host_band_edges_on_r²SCAN's_structure_with_the_mean_potentials_aligned": {"r²SCAN": {"valence_band_top_eV": 0.0, "conduction_band_bottom_eV": 4.52}, "HSE06": {"valence_band_top_eV": -0.75, "conduction_band_bottom_eV": 4.7}}, "host_static_permittivity_in_r²SCAN_principal_values": [12.7, 12.7, 12.7], "r²SCAN": {"moments_and_shares": "within VASP's atomic spheres", "nearest_atoms_of_the_replaced_atom_Å": {"O": [2.28, 2.28, 2.28, 2.28, 2.28, 2.28]}, "by_charge": {"+3": {"nearest_atoms_Å": {"O": [1.98, 1.98, 1.98, 1.98, 1.99, 1.99]}, "guest_off_its_site_Å": 0.0, "largest_move_of_a_host_atom_Å": 0.34, "the_cell's_moment_μB": 3, "moment_on_the_guest_μB": 1.51, "highest_filled_orbital": {"eV": -0.11, "percent_on_the_guest": 0}, "lowest_empty_orbital": {"eV": 0.36, "percent_on_the_guest": 46}}, "+2": {"no_atom_moved_in_this_functional": true, "nearest_atoms_Å": {"O": [2.02, 2.02, 2.02, 2.02, 2.02, 2.02]}, "guest_off_its_site_Å": 0.0, "largest_move_of_a_host_atom_Å": 0.29, "the_cell's_moment_μB": 2, "moment_on_the_guest_μB": 1.31, "highest_filled_orbital": {"eV": 0.34, "percent_on_the_guest": 48}, "lowest_empty_orbital": {"eV": 0.78, "percent_on_the_guest": 60}}, "+1": {"no_atom_moved_in_this_functional": true, "guest_off_its_site_Å": 0.0, "largest_move_of_a_host_atom_Å": 0.22, "the_cell's_moment_μB": 1, "moment_on_the_guest_μB": 0.78, "highest_filled_orbital": {"eV": 0.9, "percent_on_the_guest": 62}, "lowest_empty_orbital": {"eV": 1.31, "percent_on_the_guest": 69}}, "0": {"no_atom_moved_in_this_functional": true, "nearest_atoms_Å": {"O": [2.14, 2.14, 2.14, 2.14, 2.14, 2.14]}, "guest_off_its_site_Å": 0.01, "largest_move_of_a_host_atom_Å": 0.15, "the_cell's_moment_μB": 0, "highest_filled_orbital": {"eV": 1.41, "percent_on_the_guest": 72}, "lowest_empty_orbital": {"eV": 3.79, "percent_on_the_guest": 64}}, "-1": {"no_atom_moved_in_this_functional": true, "nearest_atoms_Å": {"O": [2.18, 2.19, 2.19, 2.19, 2.51, 2.51]}, "guest_off_its_site_Å": 0.01, "largest_move_of_a_host_atom_Å": 0.23, "the_cell's_moment_μB": 1, "highest_filled_orbital": {"eV": 2.32, "percent_on_the_guest": 69}, "lowest_empty_orbital": {"eV": 3.79, "percent_on_the_guest": 67}}, "-2": {"no_atom_moved_in_this_functional": true, "nearest_atoms_Å": {"O": [2.45, 2.45, 2.46, 2.46, 2.46, 2.46]}, "guest_off_its_site_Å": 0.0, "largest_move_of_a_host_atom_Å": 0.18, "the_cell's_moment_μB": 2, "moment_on_the_guest_μB": 1.78, "highest_filled_orbital": {"eV": 2.71, "percent_on_the_guest": 89}, "lowest_empty_orbital": {"eV": 4.96, "percent_on_the_guest": 5}}, "-3": {"nearest_atoms_Å": {"O": [2.05, 2.89, 2.98], "Dy": [2.86, 2.99]}, "guest_off_its_site_Å": 1.26, "largest_move_of_a_host_atom_Å": 0.44, "the_cell's_moment_μB": 1, "moment_on_the_guest_μB": 1.0, "highest_filled_orbital": {"eV": 2.67, "percent_on_the_guest": 81}, "lowest_empty_orbital": {"eV": 3.9, "percent_on_the_guest": 84}}, "-4": {"nearest_atoms_Å": {"O": [2.11, 2.84], "Dy": [2.74, 2.84, 2.96]}, "guest_off_its_site_Å": 1.37, "largest_move_of_a_host_atom_Å": 0.45, "the_cell's_moment_μB": 0, "highest_filled_orbital": {"eV": 3.45, "percent_on_the_guest": 84}, "lowest_empty_orbital": {"eV": 5.03, "percent_on_the_guest": 4}}}}, "HSE06": {"moments_and_shares": "Hirshfeld's and Voronoi's, in our DFT code", "nearest_atoms_of_the_replaced_atom_Å": {"O": [2.28, 2.28, 2.28, 2.28, 2.28, 2.28]}, "by_charge": {"+2": {"nearest_atoms_Å": {"O": [1.98, 1.98, 1.98, 1.99, 1.99, 1.99]}, "guest_off_its_site_Å": 0.0, "largest_move_of_a_host_atom_Å": 0.32, "the_cell's_moment_μB": 2, "moment_on_the_guest_μB": 1.29, "highest_filled_orbital": {"eV": 0.15, "percent_on_the_guest": 30}, "lowest_empty_orbital": {"eV": 1.9, "percent_on_the_guest": 58}}, "+1": {"nearest_atoms_Å": {"O": [2.05, 2.05]}, "guest_off_its_site_Å": 0.0, "largest_move_of_a_host_atom_Å": 0.26, "the_cell's_moment_μB": 1, "moment_on_the_guest_μB": 0.76, "highest_filled_orbital": {"eV": 0.59, "percent_on_the_guest": 48}, "lowest_empty_orbital": {"eV": 2.65, "percent_on_the_guest": 67}}, "0": {"nearest_atoms_Å": {"O": [2.12, 2.12, 2.12, 2.12, 2.12, 2.12]}, "guest_off_its_site_Å": 0.0, "largest_move_of_a_host_atom_Å": 0.18, "the_cell's_moment_μB": 0, "highest_filled_orbital": {"eV": 1.13, "percent_on_the_guest": 60}, "lowest_empty_orbital": {"eV": 5.21, "percent_on_the_guest": 52}}, "-1": {"nearest_atoms_Å": {"O": [2.17, 2.17, 2.18, 2.18, 2.5, 2.5]}, "guest_off_its_site_Å": 0.0, "largest_move_of_a_host_atom_Å": 0.22, "the_cell's_moment_μB": 1, "moment_on_the_guest_μB": 0.83, "highest_filled_orbital": {"eV": 2.23, "percent_on_the_guest": 56}, "lowest_empty_orbital": {"eV": 5.32, "percent_on_the_guest": 56}}, "-2": {"no_atom_moved_in_this_functional": true, "nearest_atoms_Å": {"O": [2.45, 2.45, 2.46, 2.46, 2.46, 2.46]}, "guest_off_its_site_Å": 0.0, "largest_move_of_a_host_atom_Å": 0.18, "the_cell's_moment_μB": 2, "moment_on_the_guest_μB": 1.73, "highest_filled_orbital": {"eV": 2.64, "percent_on_the_guest": 85}, "lowest_empty_orbital": {"eV": 5.94, "percent_on_the_guest": 2}}, "-3": {"nearest_atoms_Å": {"O": [2.9, 2.95], "Dy": [2.87, 2.99]}, "guest_off_its_site_Å": 1.24, "largest_move_of_a_host_atom_Å": 0.43, "the_cell's_moment_μB": 1, "moment_on_the_guest_μB": 0.92, "highest_filled_orbital": {"eV": 3.06, "percent_on_the_guest": 61}, "lowest_empty_orbital": {"eV": 5.68, "percent_on_the_guest": 74}}, "-4": {"nearest_atoms_Å": {"O": [2.1, 2.85], "Dy": [2.72, 2.82, 2.95]}, "guest_off_its_site_Å": 1.4, "largest_move_of_a_host_atom_Å": 0.44, "the_cell's_moment_μB": 0, "highest_filled_orbital": {"eV": 3.67, "percent_on_the_guest": 66}, "lowest_empty_orbital": {"eV": 5.99, "percent_on_the_guest": 2}}}}, "DD-RSH-CAM": {"moments_and_shares": "Hirshfeld's and Voronoi's, in our DFT code", "nearest_atoms_of_the_replaced_atom_Å": {"O": [2.28, 2.28, 2.28, 2.28, 2.28, 2.28]}, "by_charge": {"+4": {"is_settled": false, "nearest_atoms_Å": {"O": [1.89, 1.91, 1.91, 1.91, 1.91, 1.92]}, "guest_off_its_site_Å": 0.0, "largest_move_of_a_host_atom_Å": 0.42, "the_cell's_moment_μB": 4, "moment_on_the_guest_μB": 1.81, "highest_filled_orbital": {"eV": -0.03, "percent_on_the_guest": 0}, "lowest_empty_orbital": {"eV": 2.84, "percent_on_the_guest": 52}}, "+2": {"is_settled": false, "nearest_atoms_Å": {"O": [1.96, 1.96, 1.96, 1.96, 1.96, 1.96]}, "guest_off_its_site_Å": 0.0, "largest_move_of_a_host_atom_Å": 0.35, "the_cell's_moment_μB": 2, "moment_on_the_guest_μB": 1.46, "highest_filled_orbital": {"eV": -0.02, "percent_on_the_guest": 14}, "lowest_empty_orbital": {"eV": 3.56, "percent_on_the_guest": 63}}, "+1": {"is_settled": false, "nearest_atoms_Å": {"O": [2.0, 2.0]}, "guest_off_its_site_Å": 0.0, "largest_move_of_a_host_atom_Å": 0.3, "the_cell's_moment_μB": 1, "moment_on_the_guest_μB": 0.86, "highest_filled_orbital": {"eV": 0.33, "percent_on_the_guest": 38}, "lowest_empty_orbital": {"eV": 4.6, "percent_on_the_guest": 71}}, "0": {"is_settled": false, "nearest_atoms_Å": {"O": [2.11, 2.11, 2.11, 2.11, 2.11, 2.11]}, "guest_off_its_site_Å": 0.01, "largest_move_of_a_host_atom_Å": 0.19, "the_cell's_moment_μB": 0, "highest_filled_orbital": {"eV": 0.79, "percent_on_the_guest": 54}, "lowest_empty_orbital": {"eV": 6.97, "percent_on_the_guest": 45}}, "-1": {"is_settled": false, "nearest_atoms_Å": {"O": [2.17, 2.17, 2.17, 2.17, 2.49, 2.49]}, "guest_off_its_site_Å": 0.0, "largest_move_of_a_host_atom_Å": 0.21, "the_cell's_moment_μB": 1, "moment_on_the_guest_μB": 0.86, "highest_filled_orbital": {"eV": 2.0, "percent_on_the_guest": 50}, "lowest_empty_orbital": {"eV": 7.08, "percent_on_the_guest": 49}}, "-2": {"is_settled": false, "no_atom_moved_in_this_functional": true, "nearest_atoms_Å": {"O": [2.45, 2.45, 2.46, 2.46, 2.46, 2.46]}, "guest_off_its_site_Å": 0.0, "largest_move_of_a_host_atom_Å": 0.18, "the_cell's_moment_μB": 2, "moment_on_the_guest_μB": 1.78, "highest_filled_orbital": {"eV": 2.73, "percent_on_the_guest": 86}, "lowest_empty_orbital": {"eV": 7.24, "percent_on_the_guest": 2}}, "-4": {"is_settled": false, "nearest_atoms_Å": {"O": [2.09, 2.85], "Dy": [2.73, 2.82, 2.95]}, "guest_off_its_site_Å": 1.39, "largest_move_of_a_host_atom_Å": 0.46, "the_cell's_moment_μB": 0, "highest_filled_orbital": {"eV": 4.22, "percent_on_the_guest": 60}, "lowest_empty_orbital": {"eV": 7.32, "percent_on_the_guest": 2}}}}}, "structure": {"host": {"relaxed_in": "r²SCAN", "relaxed_by": "VASP 6.6.1", "cell": {"a": 10.599}, "sites": [["Dy", "8a", 0, 0, 0], ["Dy", "24d", 0.2823, 0, 0.25], ["O", "48e", 0.0986, 0.1412, 0.6295]], "starting_structure": "a calculated one from the Materials Project"}, "defect_in_r²SCAN": {"supercell_vectors_Å": [[0.0, 0.0, -10.599], [0.0, 10.599, 0.0], [10.599, 0.0, 0.0]], "the_16_nearest_atoms_from_the_guest_by_charge_Å": {"+3": [["O", 0.79, -1.32, -1.24], ["O", -0.79, 1.32, 1.24], ["O", -1.32, -1.24, 0.8], ["O", 1.32, 1.25, -0.8], ["O", 1.25, -0.8, 1.32], ["O", -1.25, 0.8, -1.32], ["Dy", 0.02, -2.66, 2.29], ["Dy", -2.29, -0.02, 2.66], ["Dy", 2.66, -2.29, -0.02], ["Dy", -0.02, 2.66, -2.29], ["Dy", 2.29, 0.02, -2.66], ["Dy", -2.66, 2.29, 0.02], ["Dy", 3.01, 0.06, 2.67], ["Dy", 2.67, 3.01, 0.06], ["Dy", -2.67, -3.01, -0.06], ["Dy", -3.01, -0.06, -2.67]], "+2": [["O", 1.26, -0.84, 1.34], ["O", -1.26, 0.84, -1.34], ["O", 1.34, 1.26, -0.84], ["O", -1.34, -1.26, 0.84], ["O", -0.84, 1.34, 1.26], ["O", 0.84, -1.34, -1.26], ["Dy", -2.64, 2.27, 0.02], ["Dy", -2.27, -0.02, 2.64], ["Dy", 2.64, -2.27, -0.02], ["Dy", 0.02, -2.64, 2.27], ["Dy", -0.02, 2.64, -2.27], ["Dy", 2.27, 0.02, -2.64], ["Dy", 2.99, 0.05, 2.66], ["Dy", 0.05, 2.66, 2.99], ["Dy", 2.66, 2.99, 0.05], ["Dy", -2.66, -2.99, -0.05]], "+1": [["O", -0.89, 1.36, 1.29], ["O", 1.28, -0.89, 1.36], ["O", 1.36, 1.29, -0.89], ["O", 0.88, -1.37, -1.29], ["O", -1.29, 0.88, -1.37], ["O", -1.37, -1.29, 0.88], ["Dy", 2.26, 0.02, -2.62], ["Dy", -2.26, -0.02, 2.62], ["Dy", -2.62, 2.26, 0.02], ["Dy", 2.62, -2.26, -0.02], ["Dy", 0.02, -2.62, 2.26], ["Dy", -0.02, 2.62, -2.26], ["Dy", 2.98, 0.04, 2.64], ["Dy", 2.64, 2.98, 0.04], ["Dy", 0.04, 2.64, 2.98], ["Dy", -2.98, -0.04, -2.64]], "0": [["O", -0.94, 1.4, 1.32], ["O", 1.4, 1.31, -0.94], ["O", 1.32, -0.94, 1.41], ["O", 0.93, -1.41, -1.32], ["O", -1.32, 0.93, -1.41], ["O", -1.41, -1.32, 0.93], ["Dy", 2.25, 0.01, -2.61], ["Dy", -0.02, 2.6, -2.25], ["Dy", -2.26, -0.02, 2.6], ["Dy", -2.61, 2.25, 0.02], ["Dy", 2.6, -2.26, -0.02], ["Dy", 0.01, -2.61, 2.25], ["Dy", 2.63, 2.97, 0.03], ["Dy", 0.03, 2.63, 2.97], ["Dy", 2.97, 0.03, 2.63], ["Dy", -0.03, -2.63, -2.97]], "-1": [["O", 1.35, -0.98, 1.41], ["O", -1.35, 0.98, -1.41], ["O", 1.45, 1.31, -0.99], ["O", -1.46, -1.31, 0.98], ["O", -1.17, 1.65, 1.48], ["O", 1.17, -1.66, -1.49], ["Dy", 0.01, -2.58, 2.24], ["Dy", -0.01, 2.58, -2.25], ["Dy", 2.26, -0.04, -2.61], ["Dy", -2.27, 0.04, 2.6], ["Dy", 2.63, -2.29, -0.03], ["Dy", -2.64, 2.29, 0.02], ["Dy", 2.96, 0.02, 2.62], ["Dy", 2.62, 2.96, 0.02], ["Dy", -2.62, -2.96, -0.03], ["Dy", -2.97, -0.02, -2.62]], "-2": [["O", 1.45, -1.15, 1.61], ["O", -1.45, 1.15, -1.61], ["O", -1.62, -1.45, 1.15], ["O", 1.61, 1.45, -1.15], ["O", -1.16, 1.62, 1.45], ["O", 1.15, -1.62, -1.45], ["Dy", -0.02, -2.61, 2.28], ["Dy", 0.02, 2.61, -2.28], ["Dy", -2.28, 0.02, 2.61], ["Dy", 2.28, -0.02, -2.61], ["Dy", -2.61, 2.28, -0.02], ["Dy", 2.61, -2.28, 0.02], ["Dy", 2.97, 0.0, 2.63], ["Dy", -2.98, 0.0, -2.63], ["Dy", 2.63, 2.98, 0.0], ["Dy", 0.0, 2.63, 2.98]], "-3": [["O", 0.51, 1.17, -1.59], ["O", 0.23, -1.52, 1.35], ["Dy", 1.83, -0.22, 2.19], ["O", 0.12, -2.13, -1.96], ["O", -2.41, 1.37, 1.11], ["Dy", 1.46, -2.59, -0.35], ["Dy", 1.48, 2.66, -0.31], ["O", 2.82, 1.15, 0.65], ["Dy", 1.13, -0.41, -3.0], ["O", -2.86, -1.85, 0.87], ["O", -2.66, 0.94, -2.1], ["O", 0.24, 0.73, 3.49], ["Dy", -1.12, 2.28, 2.55], ["O", 2.84, -1.36, -1.91], ["O", -0.11, 3.56, 1.01], ["Dy", -1.14, 2.31, -2.69]], "-4": [["O", 0.29, 1.28, -1.61], ["O", 0.12, -1.53, 1.46], ["Dy", 1.67, -0.15, 2.17], ["O", -0.03, -2.1, -1.91], ["Dy", 1.31, -2.5, -0.28], ["Dy", 1.3, 2.65, -0.26], ["Dy", 0.98, -0.34, -2.89], ["O", 2.74, 1.25, 0.68], ["O", -2.59, 1.46, 1.16], ["O", 2.73, -1.32, -1.92], ["O", 0.11, 0.78, 3.53], ["O", 3.05, -1.73, 1.04], ["O", -2.84, 1.0, -2.08], ["O", -3.04, -1.81, 0.93], ["Dy", -1.25, 2.31, 2.57], ["Dy", -1.39, -2.9, 1.97]]}}}, "notes": {"on all the methods": ["Charges from +4 to −4 were calculated, in a supercell of 80 atoms whose images lie 10.6 Å apart. There, at one mean-value k-point, away from Γ, VASP relaxed 146 defect structures with PBEsol, and then, with r²SCAN, the best at each charge that the defect held. A relaxation stops, often at its first step in the second functional, once it is predicted to gain under 4 meV more in the first or 8 meV in the second (16 after its first step), and that gain is counted. One that runs out of steps may have up to 50 meV left. The size correction (after Kumagai and Oba) uses a static permittivity of 12.7. Of the structures in PBEsol, 40 began from random distortions on the reported site, at charges of +3, +2, +1, 0, −1, −2, −3 and −4. Where PBEsol left other forms near the best there, the lowest few were relaxed in r²SCAN too. Last, twelve in PBEsol began from the best structure of a nearby charge. That stage found no clearly lower state that is counted. Each of two sites of Dy had its own search through the charges. The numbers here are for the site Dy1, on which the defect costs least in r²SCAN, to within 0.1 eV, in mid-gap.", "The levels on the other site are only for information, and are from r²SCAN's energies in the first supercell, counted from HSE06's valence-band top. On Dy2 it costs 0.74 eV more in mid-gap, and has (+3/+2) at 0.64 eV; (+2/+1) at 1.30 eV; (+1/0) at 2.31 eV; (0/−1) at 3.28 eV; (−1/−2) at 3.97 eV; (−2/−3) at 4.72 eV; (−3/−4) at 5.02 eV.", "An electron that might trap itself beside it wasn't sought.", "Only the nearest neighbours are listed, so longer bonds may be left out.", "An element's sites are numbered in the order in which the structure lists them.", "Every value leaves out spin–orbit coupling, which in r²SCAN narrows the host's gap by 0.02 eV (0%).", "The host was relaxed with its symmetry kept. On a coarser k-mesh that both codes took, VASP's gap with the supercell's PAW files differs from our DFT code's in HSE06 by +0.041 eV (+0.7%), and in DD-RSH-CAM by +0.044 eV (+0.7%). The conduction-band bottom is set by our DFT code's gap, so depths below it from VASP's cells would change by as much against VASP's own.", "DD-RSH-CAM's share of exact exchange comes from the electronic permittivity in r²SCAN, and wasn't made self-consistent. Fitted to the screening in the random-phase approximation on r²SCAN's bands, its inverse range is 1.41 Å⁻¹.", "The search can still miss a lower structure. In 91 settled defects of a random sample, twelve further random starting structures at each charge that they held lowered the least energy at some Fermi level by over 0.1 eV in 11, in r²SCAN's first supercell. The median of those falls was 0.4 eV (17% of the gap), and the largest 1.9 eV. Counting unstable charges too, 27 of 424 states fell by over 0.1 eV. This record's values include no such further random structures.", "Our DFT code ran the hybrids, and any G₀W₀, on VASP's lattice, where its own r²SCAN has this crystal under a pressure of 3.3 GPa. ", "To scale any error here, 0.1 eV is 1.8% of this crystal's gap in HSE06. The tests and other runs of ours that the methods' notes cite mostly used earlier builds of the programs."], "on r²SCAN": ["Aligned by the mean electrostatic potential, HSE06's valence-band top lies 0.75 eV below r²SCAN's, and its conduction-band bottom 0.18 eV above r²SCAN's, whose gap is 4.52 eV with the supercell's settings. The 4f electrons of Dy are held in the core, so any band edge, level or trapping that they would bring is left out. Unless it is said below, a deep level stays put while those edges move, so its depth changes by that edge's shift.", "With r²SCAN, VASP also relaxed the states that are stable or nearly so in a larger supercell, of 160 atoms whose images lie 15.0 Å apart, and corrected them likewise. That changed their energies by +0.04 eV at +3, −0.02 eV at +2, −0.01 eV at +1, +0.01 eV at 0, +0.01 eV at −1, 0.00 eV at −2, −0.05 eV at −3 and −0.05 eV at −4. The results include those changes, while the structures and the relaxation that follows a capture are the first cell's. Any other charge takes the change of the nearest one that was repeated. Counting from the valence-band top, the first cell alone gave (+3/+2) at 0.61 eV; (+2/+1) at 1.24 eV; (+1/0) at 1.96 eV; (0/−1) at 3.85 eV; (−1/−2) at 4.12 eV; (−2/−3) at 5.08 eV; (−3/−4) at 5.23 eV.", "At a charge of 0, it has 6 O at 2.14 Å, where Dy had 6 O at 2.28 Å. At a charge of −1, with one unpaired electron and 83% of the atoms' spin on one Rh, it has 6 O at 2.18 to 2.51 Å, where Dy had 6 O at 2.28 Å. At a charge of +2, with two unpaired electrons and 65% of the atoms' spin on one Rh, it has 6 O at 2.02 Å, where Dy had 6 O at 2.28 Å. At a charge of −2, with two unpaired electrons and 88% of the atoms' spin on one Rh, it has 6 O at 2.46 Å, where Dy had 6 O at 2.28 Å.", "At a charge of +1 the defect can capture an electron from the conduction-band bottom, which frees 3.48 eV. The atoms then move, by 1.2 amu^½ Å in mass-weighted distance, and give 0.76 eV to phonons, so the emission peaks at 2.73 eV. Of that relaxation, 0.32 eV is the correction for the cell's size, mostly for the ions' polarisation beyond it. The motion and its forces are only those within the cell. By the forces that set off that motion, the phonons' mean energy is 66 meV, and so the Huang–Rhys factor is 12. That makes the band 0.53 eV wide at half its height in the cold, and 0.57 eV at 300 K. The two states' parabolas cross 2.5 eV up, which is the classical barrier to capture without light. Any error in HSE06's gap passes into these energies. Stiff modes rule the phonons' mean energy, so the Huang–Rhys factor is a lower bound. This isn't the light of a transition within Rh's own d or f shells, which wasn't calculated. In our tests of an earlier version of this method in GaN, emission peaks were 0.15 to 0.9 eV too low, or 4 to 26% of its gap.", "Where Rh has a partly filled d or f shell, its levels are less sure, since r²SCAN misplaces such a shell. At a charge of +4 a state with four unpaired electrons lay lowest in PBEsol, but had some of its charge in a band. So the one that was kept, with no unpaired electrons, may be an excited state, and that charge more stable than it seems. That near the conduction-band bottom, and at so high a charge, (−3/−4) may not lie in the gap at all, given the error of the correction for the cell's size.", "No formation energy is given at a charge of +4, where the spin that lay lowest in PBEsol had some of its charge in a band, so that the one that was kept may be an excited state.", "O₂ is taken as no richer than at 1000 K and 1 bar, and all else is at 0 K. With the Fermi level less than 0.95 eV above the valence-band top, or less than 0.81 eV below the conduction-band bottom, its energy is below zero, so it would form until it had pushed the Fermi level back.", "The size correction reaches 2.1 eV in the first supercell, so the energy at a charge of −4 is less sure. The level (+3/+2) lies inside r²SCAN's own valence band, and would leave the gap if it moved with that edge to HSE06's. By this method, the last hole at a charge of +3 is bound hardly more deeply, if at all, than one that traps itself in the perfect crystal, which gains 0.48 eV with its self-interaction avoided. So it may belong or pass to the host, and that charge may not be stable. The charge −3 is stable by only 0.10 eV, which is within this method's error, so it may not be stable at all. Its structure at a charge of +3, −3 and −4 isn't described here, and may differ by bonds that are broken or made. HSE06 often makes so wide a gap too narrow, by a few tenths of an eV or, in the widest, by over 2 eV, so levels may lie further from one edge or both than is given, and one just inside the true gap may be missed. The edges' error also passes into the formation energies of charged states, and of those with a shallow or localised carrier.", "The chemical potentials rest on energies at 0 K in r²SCAN, by our DFT code, of the elements, the host and any competing phases, each relaxed within its symmetry and searched for lower magnetic states in small cells. Those phases were picked from lists of known and predicted crystals by earlier calculations and learned potentials' estimates, so one may have been missed. Unmeasured cells that seem to be only the host with a little of the guest weren't counted.", "The formation energy depends only on the difference between the two chemical potentials, and other pairs may give the same.", "The potentials depend on a compound of which our lists have no measured structure. If it isn't really so stable, the defect would usually cost less.", "In our DFT code's runs too the 4f electrons of Dy were held in the core, which can put a potential that is counted from the metal some tenths of an eV off."], "on HSE06": ["Our DFT code then relaxed the perfect cell and ten of the defect's structures in HSE06, on the same lattice. The perfect cell's atoms hardly moved. The valence-band top and the gap of 5.46 eV are HSE06's by our DFT code for the crystal's own cell, whose atoms were relaxed likewise, but on a k-mesh and with its symmetry kept. That widened the gap by 0.01 eV. The 4f electrons of Dy are held in the core, so any band edge, level or trapping that they would bring is left out.", "At each structure's end our DFT code searched for a lower electronic state, with the net spin free. The atoms were held in that search, so it can miss a state that is lower only once they have moved. For the states that count it found none more than 0.03 eV lower.", "With r²SCAN, VASP also relaxed the states that are stable or nearly so in a larger supercell, of 160 atoms whose images lie 15.0 Å apart, and corrected them likewise. That changed their energies by +0.04 eV at +3, −0.02 eV at +2, −0.01 eV at +1, +0.01 eV at 0, +0.01 eV at −1, 0.00 eV at −2, −0.05 eV at −3 and −0.05 eV at −4. HSE06 wasn't run in that cell, and its energies at those charges are given the same changes. Any other charge takes the change of the nearest one that was repeated.", "As the Fermi level rises through the gap, the defect's charge goes from +2 to +1, then 0, then −1, then −2, then −3, then −4. (+2/+1) lies 0.90 eV above the valence-band top and 4.57 eV below the conduction-band bottom. (+1/0) lies 1.78 eV above the valence-band top and 3.68 eV below the conduction-band bottom. (0/−1) lies 3.88 eV above the valence-band top and 1.58 eV below the conduction-band bottom. (−1/−2) lies 4.23 eV above the valence-band top and 1.24 eV below the conduction-band bottom. (−2/−3) lies 5.26 eV above the valence-band top and 0.21 eV below the conduction-band bottom. (−3/−4) lies 5.39 eV above the valence-band top and 0.07 eV below the conduction-band bottom.", "Counting from the valence-band top, the study from r²SCAN's energies, in HSE06's gap of 5.45 eV on r²SCAN's structure, has (+3/+2) at 0.54 eV; (+2/+1) at 1.26 eV; (+1/0) at 1.97 eV; (0/−1) at 3.85 eV; (−1/−2) at 4.11 eV; (−2/−3) at 5.04 eV; (−3/−4) at 5.23 eV.", "At a charge of 0, it has 6 O at 2.12 Å, where Dy had 6 O at 2.28 Å. At a charge of −1, with one unpaired electron and 83% of the atoms' spin on one Rh, it has 6 O at 2.17 to 2.50 Å, where Dy had 6 O at 2.28 Å. At a charge of +2, with two unpaired electrons and 64% of the atoms' spin on one Rh, it has 6 O at 1.98 Å, where Dy had 6 O at 2.28 Å. At a charge of −2, with two unpaired electrons and 87% of the atoms' spin on one Rh, it has 6 O at 2.46 Å, where Dy had 6 O at 2.28 Å.", "The defect's own relaxation in HSE06 gained 0.39 eV at +4, 0.14 eV at +3, 0.09 eV at +2, 0.06 eV at +1, 0.03 eV at 0, 0.01 eV at −1, 0.00 eV at −2, 0.01 eV at −3 and 0.01 eV at −4.", "At a charge of +1 the defect can capture an electron from the conduction-band bottom, which frees 3.68 eV. The atoms then move, by 1.2 amu^½ Å in mass-weighted distance, and give 0.81 eV to phonons, so the emission peaks at 2.86 eV. Of that relaxation, 0.32 eV is the correction for the cell's size, mostly for the ions' polarisation beyond it. The motion and its forces are only those within the cell. By the forces that set off that motion, the phonons' mean energy is 69 meV, and so the Huang–Rhys factor is 12. That makes the band 0.56 eV wide at half its height in the cold, and 0.60 eV at 300 K. The two states' parabolas cross 2.5 eV up, which is the classical barrier to capture without light. Any error in HSE06's gap passes into these energies. Stiff modes rule the phonons' mean energy, so the Huang–Rhys factor is a lower bound. This isn't the light of a transition within Rh's own d or f shells, which wasn't calculated. This hybrid's light, as it's calculated here, wasn't checked against measurement.", "Where Rh has a partly filled d or f shell, its levels are less sure, since its starting structures and spins come from semilocal functionals, and a hybrid too can misplace such a shell. That near the conduction-band bottom, and at so high a charge, (−2/−3) and (−3/−4) may not lie in the gap at all, given the error of the correction for the cell's size.", "The charge −3 is stable by only 0.06 eV, which is within this method's error, so it may not be stable at all. HSE06 often makes so wide a gap too narrow, by a few tenths of an eV or, in the widest, by over 2 eV, so levels may lie further from one edge or both than is given, and one just inside the true gap may be missed."], "on DD-RSH-CAM": ["Our DFT code then relaxed the perfect cell and ten of the defect's structures in DD-RSH-CAM, on the same lattice. The perfect cell's atoms hardly moved. The valence-band top and the gap of 6.73 eV are DD-RSH-CAM's by our DFT code for the crystal's own cell, whose atoms were relaxed likewise, but on a k-mesh and with its symmetry kept. That narrowed the gap by 0.01 eV. The 4f electrons of Dy are held in the core, so any band edge, level or trapping that they would bring is left out. DD-RSH-CAM's share of exact exchange falls from 100% at short range to 25% at long range, which is the inverse of the crystal's electronic permittivity, and is half way between at 0.3 Å.", "At a charge of +4 the last holes include some on the host's atoms, up to 6.9 Å from the guest. Their level of 0.80 eV is hardly deeper, if at all, than that of a hole in the perfect crystal, which we estimate at 1.27 eV. So that charge isn't counted. Whether a charge more positive than +2 is stable isn't known.", "At each structure's end our DFT code searched for a lower electronic state, with the net spin free. The atoms were held in that search, so it can miss a state that is lower only once they have moved. For the states that count it found none more than 0.03 eV lower.", "With r²SCAN, VASP also relaxed the states that are stable or nearly so in a larger supercell, of 160 atoms whose images lie 15.0 Å apart, and corrected them likewise. That changed their energies by +0.04 eV at +3, −0.02 eV at +2, −0.01 eV at +1, +0.01 eV at 0, +0.01 eV at −1, 0.00 eV at −2, −0.05 eV at −3 and −0.05 eV at −4. DD-RSH-CAM wasn't run in that cell, and its energies at those charges are given the same changes. Any other charge takes the change of the nearest one that was repeated.", "As the Fermi level rises through the gap, the defect's charge seems to go from +4 to +2, then +1, then 0, then −1, then −2, then −4. (+4/+2) isn't settled, and came out 0.80 eV above the valence-band top and 5.92 eV below the conduction-band bottom. It takes more than one electron at once (negative U), and there the charge +3 lies 0.29 eV higher. (+2/+1) lies 1.46 eV above the valence-band top and 5.26 eV below the conduction-band bottom. (+1/0) lies 2.52 eV above the valence-band top and 4.21 eV below the conduction-band bottom. (0/−1) lies 4.64 eV above the valence-band top and 2.09 eV below the conduction-band bottom. (−1/−2) lies 4.99 eV above the valence-band top and 1.74 eV below the conduction-band bottom. (−2/−4) lies 6.67 eV above the valence-band top and 0.06 eV below the conduction-band bottom. It takes more than one electron at once, but there the charge −3 lies 0.02 eV higher, so near that a negative U isn't shown.", "Counting from the valence-band top, the study from r²SCAN's energies, in HSE06's gap of 5.5 eV, has (+3/+2) at 0.54 eV; (+2/+1) at 1.26 eV; (+1/0) at 1.97 eV; (0/−1) at 3.85 eV; (−1/−2) at 4.11 eV; (−2/−3) at 5.04 eV; (−3/−4) at 5.23 eV. That puts (+3/+2) 4.91 eV, (+2/+1) 4.20 eV, (+1/0) 3.48 eV, (0/−1) 1.60 eV, (−1/−2) 1.34 eV, (−2/−3) 0.42 eV and (−3/−4) 0.22 eV below HSE06's conduction-band bottom.", "At a charge of 0, it has 6 O at 2.11 Å, where Dy had 6 O at 2.28 Å. At a charge of −1, with one unpaired electron and 84% of the atoms' spin on one Rh, it has 6 O at 2.17 to 2.49 Å, where Dy had 6 O at 2.28 Å. At a charge of +2, with two unpaired electrons and 73% of the atoms' spin on one Rh, it has 6 O at 1.96 Å, where Dy had 6 O at 2.28 Å. At a charge of −2, with two unpaired electrons and 89% of the atoms' spin on one Rh, it has 6 O at 2.46 Å, where Dy had 6 O at 2.28 Å.", "The defect's own relaxation in DD-RSH-CAM gained 1.16 eV at +4, 0.36 eV at +3, 0.21 eV at +2, 0.14 eV at +1, 0.06 eV at 0, 0.01 eV at −1, 0.00 eV at −2, 0.01 eV at −3 and 0.02 eV at −4.", "At a charge of +1 the defect can capture an electron from the conduction-band bottom, which frees 4.21 eV. The atoms then move, by 1.4 amu^½ Å in mass-weighted distance, and give 0.95 eV to phonons, so the emission peaks at 3.26 eV. Of that relaxation, 0.33 eV is the correction for the cell's size, mostly for the ions' polarisation beyond it. The motion and its forces are only those within the cell. By the forces that set off that motion, the phonons' mean energy is 72 meV, and so the Huang–Rhys factor is 13. That makes the band 0.62 eV wide at half its height in the cold, and 0.66 eV at 300 K. The two states' parabolas cross 2.8 eV up, which is the classical barrier to capture without light. Any error in DD-RSH-CAM's gap passes into these energies. Stiff modes rule the phonons' mean energy, so the Huang–Rhys factor is a lower bound. This isn't the light of a transition within Rh's own d or f shells, which wasn't calculated. This hybrid's light, as it's calculated here, wasn't checked against measurement.", "Where Rh has a partly filled d or f shell, its levels are less sure, since its starting structures and spins come from semilocal functionals, and a hybrid too can misplace such a shell. That near the conduction-band bottom, and at so high a charge, (−2/−4) may not lie in the gap at all, given the error of the correction for the cell's size.", "In our tests on oxides of Zn, Cd or main-group metals, DD-RSH-CAM's gap was usually wider than the measured one, in nine of them by 0.7 eV on average. So this gap may be too wide, and levels may lie nearer one edge or both than is given.", "The search can miss holes that are trapped on separate anions, and the hybrid was given a further start for them only where its notes say so, on one choice of atoms. So a state with several holes may lie lower than any here, by some tenths of an eV or more, which would move or add levels on the valence band's side.", "No charge more positive than +4 was calculated, though it may reach one, so a level may be missing, and the formation energy too high."]}, "run_times": ["HSE06 single point, with a search for lower states, in our DFT code, 2 runs (80 atoms): 185 to 390 s each on 8 vCPUs (AMD EPYC).", "HSE06 relaxation, with a search for lower states, in our DFT code, 11 runs (80 atoms): 262 to 10,265 s each on 8 vCPUs (AMD EPYC, Intel Xeon).", "HSE06 band edges of the host in our DFT code (40 atoms): 62 s on 16 vCPUs (AMD EPYC).", "HSE06 relaxation of the host's own cell in our DFT code (40 atoms): 125 s on 8 vCPUs (AMD EPYC).", "HSE06 band edges of the host in our DFT code (40 atoms): 200 s on 8 vCPUs (Intel Xeon).", "DD-RSH-CAM single point, with a search for lower states, in our DFT code, 2 runs (80 atoms): 516 to 574 s each on 8 vCPUs (AMD EPYC, Intel Xeon).", "DD-RSH-CAM relaxation, with a search for lower states, in our DFT code, 12 runs (80 atoms): 232 to 18,999 s each on 8 vCPUs (AMD EPYC, Intel Xeon).", "DD-RSH-CAM band edges of the host in our DFT code (40 atoms): 78 s on 16 vCPUs (AMD EPYC).", "DD-RSH-CAM relaxation of the host's own cell in our DFT code (40 atoms): 244 s on 8 vCPUs (AMD EPYC).", "DD-RSH-CAM band edges of the host in our DFT code (40 atoms): 572 s on 8 vCPUs (Intel Xeon).", "HSE06 single point of a reference in our DFT code, 2 runs (1 to 2 atoms): 18 to 31 s each on 8 vCPUs (AMD EPYC).", "r²SCAN single point, with a search for lower states, in our DFT code, 9 runs (80 atoms): 59 to 894 s each on 8 vCPUs (AMD EPYC, Intel Xeon).", "r²SCAN single point of a reference in our DFT code, 2 runs (1 to 2 atoms): 3 to 4 s each on 8 vCPUs (AMD EPYC).", "G₀W₀ of the host in our DFT code (40 atoms): 27 s on 16 vCPUs (Intel Xeon).", "G₀W₀ of a doped supercell in our DFT code, 2 runs (80 atoms): 206 to 213 s each on 16 vCPUs (Intel Xeon)."]}